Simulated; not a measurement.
{"formula": "BeO", "space_group": "P6_3mc", "property": "dielectric response", "method": {"name": "r²SCAN perturbation theory, at 0 K", "program": "dft", "known_error": "In our tests against measurements, in r²SCAN, electronic permittivities of main-group and closed-shell compounds were typically 4% too high (65 crystals), and static ones under 20 were 4% off (85, mostly measured at room temperature)."}, "notes": ["The indices and the reflectance, at normal incidence, hold well below the gap and above the vibrations, and the polarisability is by Clausius and Mossotti's relation. A single permittivity is a mean over directions, and the single index and the reflectance follow from the mean electronic permittivity. The principal indices are listed lowest first, and the birefringence is their spread.", "Tensors have x along a and y in the plane of a and b, and a Born tensor is that of the atom at its site's listed position, with a row for each direction of the field.", "The listed frequencies are harmonic, at Γ and transverse, with each degenerate set given once. Stability away from Γ wasn't calculated.", "The static permittivity is for a cell that keeps its shape, so it leaves out any part from a piezoelectric strain.", "The remaining notes are on the crystal's structure and ground state.", "The gap in r²SCAN is typically 20 to 30% too narrow, by our tests."], "values": {"static_permittivity": 6.95, "electronic_permittivity": 2.95, "ionic_permittivity": 4.0, "refractive_index": 1.72, "principal_refractive_indices": [1.711, 1.711, 1.727], "birefringence": 0.016, "reflectance_below_the_gap": 0.07, "electronic_polarisability_Å3_per_formula_unit": 1.29, "static_permittivity_tensor": [[6.69, 0, 0], [0, 6.69, 0], [0, 0, 7.47]], "electronic_permittivity_tensor": [[2.93, 0, 0], [0, 2.93, 0], [0, 0, 2.98]], "born_charges_e": [{"site": "Be", "mean": 1.83, "tensor": [[1.81, 0, 0], [0, 1.81, 0], [0, 0, 1.87]]}, {"site": "O", "mean": -1.83, "tensor": [[-1.81, 0, 0], [0, -1.81, 0], [0, 0, -1.87]]}], "infrared_active_frequencies_cm-1": [695, 736], "permittivity_that_each_adds": [1.5, 2.5], "other_optical_frequencies_cm-1": [340, 695, 723, 897], "highest_polar_longitudinal_frequency_cm-1": 1112}, "measured": ["The measured static permittivity is 7.16, a mean over directions, by the two-terminal method (quoted by Shannon et al., American Mineralogist, 1992).", "A static permittivity can change greatly with temperature where a phonon is soft.", "Measured: electronic permittivity 2.95 (wurtzite).", "Measured: electronic permittivity 3 (wurtzite).", "Measured: electronic permittivity 2.95 (square of refractive index).", "Measured: highest zone-centre phonon 1097 cm⁻¹ (bromellite, Raman).", "Measured: refractive index 1.716 (powder, fired at 1300 C).", "Measured: refractive index 1.73.", "Measured: refractive index 1.719 (bromellite (wurtzite type), at 589 nm).", "Measured: size of the birefringence 0.014 (single crystal).", "Measured: size of the birefringence 0.015 (bromellite, at 589 nm).", "Measured: static permittivity 6.4 (298 K, at 10 GHz).", "Measured: static permittivity 6.7 (at 10 GHz).", "Measured: static permittivity 6.5 (298 K).", "Measured: zone-centre LO phonon 1095 cm⁻¹ (wurtzite, single crystal, E1).", "Measured: zone-centre LO phonon 32.7 THz, or 1090 cm⁻¹."], "structure": {"cell": {"a": 2.69, "c": 4.37}, "sites": [["Be", "2b", "1/3", "2/3", 0], ["O", "2b", "1/3", "2/3", 0.3777]], "relaxed_in": "r²SCAN", "starting_structure": "a measured one from the Crystallography Open Database"}, "ground_state": {"method": "r²SCAN", "program": "dft", "energy_above_hull_meV_per_atom": 0, "magnetic_order": "none"}, "notes_on_the_results": {"notes": ["Of the 4.00 that the ions add to the mean permittivity, 2.50 comes from the vibration at 736 cm⁻¹ (kinetic energy 64% Be and 36% O) and 1.50 from that at 695 cm⁻¹ (64% Be and 36% O). The polar vibrations' mean frequency, weighted by what each adds and taken over inverse squares, is 720 cm⁻¹.", "The lowest optical vibration's kinetic energy is 67% O and 33% Be, and the highest one's 93% Be."]}, "run_times": {"this_property": ["r²SCAN DFPT Γ-point phonons, permittivity and Born charges with their ground state (4 atoms, 486 k-points): 10 s on 4 vCPUs (Intel Xeon)."]}}